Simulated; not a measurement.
{"formula": "CuCr2O5", "space_group": "C2/c", "property": "magnetocrystalline anisotropy and orbital moments", "method": {"name": "r²SCAN with spin–orbit coupling, by second variation with a local stand-in for r²SCAN's exchange–correlation kernel in the spins' response", "program": "dft", "known_error": "On insulators with first-row d³ or high-spin d⁵ ions in our tests, it missed the measured anisotropy by up to 0.35 meV per magnetic atom."}, "notes": ["The finest k-mesh has 1,920 points, with 95 empty bands and a smearing of 0.1 eV.", "In the calculated order, spins are opposed in all of the Cr–Cu pairs at 2.95 Å and in none of the Cr–Cr pairs at 2.96 Å. The real crystal's pattern can be another.", "An element's sites are numbered as they come in the structure.", "The remaining notes are on the crystal's structure and ground state.", "In our tests on ten oxides and oxychlorides of divalent Cu, the gap in r²SCAN with a U missed measured ones by 0.4 eV on average, and was from 1.0 too narrow to 0.4 too wide.", "r²SCAN+U can choose the wrong magnetic order, or give one to a crystal that really has none."], "caution": "Some of these results are doubtful; see the notes after them.", "structure": {"cell": {"a": 10.276, "b": 4.888, "c": 6.99, "beta": 115.53}, "sites": [["Cu", "4a", 0, 0, 0], ["Cr", "8f", 0.1865, 0.4989, 0.3739], ["O", "4e", 0, 0.3946, 0.25], ["O", "8f", 0.1351, 0.1574, 0.9379], ["O", "8f", 0.1961, 0.3076, 0.6304]], "relaxed_in": "r²SCAN+U (U = 3 eV on Cu and 1 eV on Cr)", "starting_structure": "a calculated one from the Open Quantum Materials Database"}, "values": {"anisotropy_constant_MJ_per_m3": null}, "ground_state": {"method": "r²SCAN+U", "program": "dft", "energy_above_hull_meV_per_atom": 124, "magnetic_order": "ferrimagnetic"}, "notes_on_the_results": {"notes": ["None of the figures below is given as a value, since r²SCAN loses the gap that the crystal has in its ground state.", "Spin–orbit coupling is added to the collinear state by second variation. In r²SCAN the spin moments within atomic spheres are Cu −0.55, Cr 1.72, O1 −0.29, O2 −0.10, O3 −0.11 μB. This calculation leaves out the U, so its moments and gap differ from the ground state's. The net spin moment gives μ₀M = 0.44 T. The magnetic atoms are taken to be those of Cu and Cr.", "The easiest direction comes out as b. Spins along [1 0 −0.16] cost 0.0124 meV per magnetic atom more, and along [0.35 0 1], the hardest, 0.1075. The barrier between the first two is K = 0.075 MJ/m³, to within about 0.001 from the k-points and their smearing.", "Orbital moments within atomic spheres, in second variation, with the spins along b and then along [1 0 −0.16], and positive where parallel to the atom's spin: Cu 0.043 and 0.027; Cr −0.027 and −0.025 μB."]}, "run_times": {"this_property": ["r²SCAN single point with force-theorem magnetic anisotropy, 3 runs (16 atoms, spin-polarised): from 16 s (100 k-points) to 15 min (240 k-points, 1,920-point k-mesh for the non-self-consistent bands) on 16 vCPUs, summing to 16 min.", "pymatgen, Ewald sums of magnetic dipoles: 1 s on 4 vCPUs (AMD EPYC).", "Together these used 4.2 vCPU-hours."]}}